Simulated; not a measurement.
{"title": "Ga dissolved in Nb₂N", "series": ["Ga in conducting nitrides, between the sites", "Ga in conducting nitrides, on a metal's site", "Ga in conducting nitrides, on a non-metal's site", "Guests in Nb₂N, between the sites", "Guests in Nb₂N, on the N site", "Guests in Nb₂N, on the Nb site"], "method": "Plane-wave PAW DFT in our DFT code, in a neutral periodic cell of the ideal crystal, of fixed size, at 0 K, with no zero-point energy or spin–orbit coupling. The learned potential PET-OMat-S 1.0 proposed starting structures, and gives none of the values. r²SCAN relaxed them with quicker settings: a 2×2×2 k-mesh, a smearing of 0.2 eV, coarser grids, larger cores for a host's late metals, and plane waves that fade out around 390 eV. r²SCAN's energies are single points at those structures, on a 6×6×6 mesh (interpolated from a coarser one) with that cutoff at 510 eV and a search for lower electronic and magnetic states, and are extrapolated from a smearing of 0.1 eV to none. PBEsol, RPBE and optB86b-vdW gave single points on the coarse mesh, with spin only where r²SCAN has moments and with those structures stretched to each one's own lattice, and take r²SCAN's correction for the mesh.", "definitions": "A solution energy is that of putting one guest atom in the crystal, and is positive where that costs energy. The guest comes from orthorhombic (α) Ga. A removed host atom goes to a reservoir at either of two limits. Each is where the host meets that pure element (body-centred cubic Nb; N₂ gas) or, if that comes first, where the other element's vacancies cost nothing. Each method has its own limits, which are named as in r²SCAN. These are outer bounds, which ignore antisites, the host's other compounds and any that the guest would form. A relaxation volume is by how much the defect would swell the crystal at a fixed shape (which the bulk modulus also assumes), from the cell's pressure. The strain energy is roughly what that swelling would take off the solution energy, and hasn't been taken off. A route's highest saddle includes the making of any vacancy, and so is its activation energy in equilibrium, along its easiest direction. Routes and sites that aren't listed aren't compared, and may be lower.", "known_errors": "These solution energies haven't been checked against measurements. Interstitials' barriers in compounds haven't been checked against measurements. In compounds, activation energies were on average 51% off the measured ones, and 9 of 10 were too high. That misses our mark for the values. In tests, a final mesh 1.6 times as dense moved 9 solution energies by 0.03 eV on average (0.9% of their size, and 0.06 eV at most). Cells of twice the size moved 15 solution energies by 0.05 eV on average (1.4% of their size, and 0.19 eV at most). VASP in our DFT code's place moved 9 solution energies by 0.01 eV on average (0.3% of their size, and 0.03 eV at most).", "host": {"name": "Nb₂N", "structure": "ε-Fe₂N type, a hexagonal metal with half its octahedral holes filled", "space_group": "P-31m (162)", "r²SCAN lattice constants, Å": [5.304, 5.304, 4.977], "r²SCAN bulk modulus, GPa": 270, "supercell": "108 sites, at least 11.72 Å from their images", "formation energy, eV per atom": {"r²SCAN": -1.05, "PBEsol": -1.07, "RPBE": -0.81, "optB86b-vdW": -1.05}, "r²SCAN mean Bader charges, e": {"Nb": 0.89, "N": -1.78}, "r²SCAN chemical potentials, in eV from the pure elements'": {"Nb-rich": {"Nb": 0.0, "N": -3.15}, "N-rich": {"Nb": -1.58, "N": 0.0}}}, "sites": {"on the Nb site": {"solution energy, eV": {"against pure Nb": {"r²SCAN": 2.3, "PBEsol": 2.27, "RPBE": 2.17, "optB86b-vdW": 2.28}, "Nb-rich": {"r²SCAN": 2.3, "PBEsol": 2.27, "RPBE": 2.17, "optB86b-vdW": 2.28}, "N-rich": {"r²SCAN": 0.72, "PBEsol": 0.66, "RPBE": 0.95, "optB86b-vdW": 0.71}}, "agreement": "r²SCAN, PBEsol, RPBE and optB86b-vdW put its value against pure Nb from 2.17 to 2.30 eV, a spread of 6% of r²SCAN's value.", "in r²SCAN": {"guest's nearest atoms' distances, Å": {"N": [2.27, 2.37, 2.37], "Nb": [2.86, 2.91, 2.91]}, "guest's Bader charge, e": 0.1, "guest's Bader volume, Å³": 15.1, "guest's moment, μB": 0.0, "relaxation volume, Å³": -0.3, "those distances in the perfect crystal, Å": {"N": [2.16, 2.17, 2.17]}, "guest's distance from the site, Å": 0.15, "largest move of a host atom, Å": 0.19, "strain energy of the fixed cell, eV": 0.0, "atoms around the guest (x y z from it, Å)": "N -0.96 1.66 1.20; N 1.86 0.00 -1.47; N -0.93 -1.61 -1.47; Nb 0.86 -1.49 2.29; Nb -1.78 0.02 2.30; Nb 0.87 1.55 2.30; Nb 2.63 -1.49 -0.17; Nb -0.02 -3.02 -0.17; Nb -0.01 3.04 -0.14; Nb -2.63 1.53 -0.14; Nb 2.64 1.52 -0.15; Nb -2.63 -1.52 -0.15; Nb 0.89 1.49 -2.63; Nb -1.73 -0.03 -2.63; Nb 0.89 -1.55 -2.62"}}, "on the N site": {"solution energy, eV": {"against pure N": {"r²SCAN": 5.85, "PBEsol": 6.18, "RPBE": 5.34, "optB86b-vdW": 6.08}, "Nb-rich": {"r²SCAN": 2.69, "PBEsol": 2.96, "RPBE": 2.9, "optB86b-vdW": 2.93}, "N-rich": {"r²SCAN": 5.85, "PBEsol": 6.18, "RPBE": 5.34, "optB86b-vdW": 6.08}}, "agreement": "r²SCAN, PBEsol, RPBE and optB86b-vdW put its value against pure N from 5.34 to 6.18 eV, a spread of 14% of r²SCAN's value.", "in r²SCAN": {"guest's nearest atoms' distances, Å": {"Nb": [2.42, 2.42, 2.42, 2.42, 2.42, 2.42], "N": [3.14, 3.14, 3.14]}, "guest's Bader charge, e": -1.22, "guest's Bader volume, Å³": 16.8, "guest's moment, μB": 0.0, "relaxation volume, Å³": 16.1, "those distances in the perfect crystal, Å": {"Nb": [2.17, 2.17, 2.17, 2.17, 2.17, 2.17]}, "guest's distance from the site, Å": 0.0, "largest move of a host atom, Å": 0.29, "strain energy of the fixed cell, eV": 0.15, "atoms around the guest (x y z from it, Å)": "Nb 1.96 0.15 -1.40; Nb -1.11 1.62 -1.40; Nb -1.96 0.15 1.40; Nb 1.11 1.62 1.40; Nb 0.85 -1.78 1.40; Nb -0.85 -1.78 -1.40; N 2.72 1.57 0.00; N -2.72 1.57 0.00; N 0.00 -3.14 0.00", "each Wyckoff site's energy over the lowest, with the quicker settings, eV": [["1a", 0.73], ["2d", 0.0]]}}, "added, as an interstitial": {"solution energy, eV": {"r²SCAN": 4.32, "PBEsol": 4.46, "RPBE": 4.46, "optB86b-vdW": 4.37}, "agreement": "r²SCAN, PBEsol, RPBE and optB86b-vdW put it from 4.32 to 4.46 eV, a spread of 3% of r²SCAN's value.", "in r²SCAN": {"form": "The guest is on a site of N, 0.28 Å from its centre. An atom of N (2.7 Å from the guest) lies off the sites, 2.17 Å from an atom of Nb.", "guest's nearest atoms' distances, Å": {"Nb": [2.38, 2.38, 2.38, 2.45, 2.45, 2.46], "N": [2.74]}, "guest's Bader charge, e": -1.07, "guest's Bader volume, Å³": 16.1, "guest's moment, μB": 0.0, "relaxation volume, Å³": 18.4, "atoms around the guest (x y z from it, Å)": "Nb -1.20 -1.67 -1.19; Nb 2.05 -0.20 -1.19; Nb -0.85 1.87 -1.19; Nb 1.02 -1.56 1.59; Nb -1.87 -0.10 1.59; Nb 0.85 1.67 1.59; N 0.00 0.00 2.74; N -2.73 -1.55 0.29; N 2.71 -1.59 0.29; N 0.02 3.15 0.29", "strain energy of the fixed cell, eV": 0.2}}}, "compared": {"Nb-rich": {"lowest of these sites": {"r²SCAN": "Nb site", "PBEsol": "Nb site", "RPBE": "Nb site", "optB86b-vdW": "Nb site"}, "each route's highest saddle over the guest on its lowest site, eV": {"as an interstitial": {"r²SCAN": 3.86, "PBEsol": 3.84, "RPBE": 3.95, "optB86b-vdW": 3.68}, "by Nb vacancies": {"r²SCAN": 5.66, "PBEsol": 5.99, "RPBE": 5.27, "optB86b-vdW": 5.8}}, "lowest of these routes": {"r²SCAN": "as an interstitial", "PBEsol": "as an interstitial", "RPBE": "as an interstitial", "optB86b-vdW": "as an interstitial"}}, "N-rich": {"lowest of these sites": {"r²SCAN": "Nb site", "PBEsol": "Nb site", "RPBE": "Nb site", "optB86b-vdW": "Nb site"}, "each route's highest saddle over the guest on its lowest site, eV": {"as an interstitial": {"r²SCAN": 5.44, "PBEsol": 5.44, "RPBE": 5.17, "optB86b-vdW": 5.26}, "by Nb vacancies": {"r²SCAN": 4.08, "PBEsol": 4.38, "RPBE": 4.05, "optB86b-vdW": 4.23}}, "lowest of these routes": {"r²SCAN": "by Nb vacancies", "PBEsol": "by Nb vacancies", "RPBE": "by Nb vacancies", "optB86b-vdW": "by Nb vacancies"}}}, "run_times": ["r²SCAN relaxation of the perfect supercell, in our DFT code (108 atoms): 61 s on 16 vCPUs (AMD EPYC).", "r²SCAN single points at the full cutoff, on the fine mesh with a search for lower electronic states, and on the coarse mesh, in our DFT code (108 atoms): 679 s on 16 vCPUs (AMD EPYC).", "single points in PBEsol, RPBE, optB86b-vdW, in our DFT code (108 atoms): 146 s on 8 vCPUs (AMD EPYC).", "relaxations of a reference crystal or molecule in each functional, in our DFT code, 8 runs (1 to 9 atoms): 7 to 87 s each on 8 vCPUs (AMD EPYC).", "a search for single sites' forms with the learned potential PET-OMat-S 1.0, which only proposes structures, 2 runs (108 atoms): 85 to 189 s each on 4 vCPUs (AMD EPYC).", "r²SCAN relaxations of one site, in our DFT code, 2 runs (108 atoms): 130 to 162 s each on 8 vCPUs (AMD EPYC 9755).", "r²SCAN single points at the full cutoff, on the fine mesh with a search for lower electronic states, and on the coarse mesh, in our DFT code, 6 runs (108 to 109 atoms): 32 to 41 s each on one H100.", "single points in PBEsol, RPBE, optB86b-vdW, in our DFT code, 3 runs (108 to 109 atoms): 10 to 35 s each on one H100.", "a search for forms and paths with the learned potential PET-OMat-S 1.0, which only proposes structures (109 atoms): 1,268 s on 8 vCPUs (AMD EPYC).", "a stretch of the search for the lowest path, which is many r²SCAN relaxations and elastic bands, in our DFT code (109 atoms): 375 s on one H100."]}